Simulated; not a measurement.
{"formula": "TlInBi", "space_group": "P-6m2", "property": "optical response and colour of a metal", "method": {"name": "r²SCAN+rVV10", "program": "dft", "known_error": "In our tests on 21 metals, its reflectance near 633 nm missed the measured one by 4 percentage points in the median, but by 19 to 28 in copper, TiN and AuAl₂, and in an earlier test by 38 in VN."}, "notes": ["The spectrum is that of independent particles, without local fields or spin–orbit coupling. The free electrons' damping isn't calculated, but taken as 0.1 eV. The transitions between bands are smeared by 0.1 eV, and their lifetimes, which would smooth peaks and dips, are left out.", "A reflectance is a flat surface's at normal incidence, and the colour is that of its mirror reflection in daylight. They and ε are means over polarisations. The film is free-standing and has that mean ε, and the sunlight is AM1.5G. The sphere is far smaller than the wavelength, and a value for a range is a mean over photon energy. The dip is the lowest clear local minimum from 390 to 750 nm, and its place is only rough.", "The lowest plasmon is taken as the first energy at which ε₁ rises through zero with an ε₂ under 2, or under 5 if that zero is sharp. The strongest peak of energy loss can lie far higher. Over 8 eV ε₁ often grazes zero, so the plasmon can be many eV wide, and another zero could have counted. Its energy hasn't been tested against measurement."], "caution": "The crystal's structure or ground state is in some doubt; see the notes after the results.", "values": {"unscreened_plasma_energy_of_free_electrons_eV": 6.72, "least_unscreened_plasma_energy_over_polarisations_eV": 6.53, "polarisation_of_plasmon_and_onset": "none, as they are those of the mean ε", "lowest_plasmon_eV": 11.09, "interband_onset_eV": null, "reflectance_percent": {"450 nm": 75, "550 nm": 64, "633 nm": 64, "650 nm": 65}, "permittivity_at_633_nm": {"ε1": -9.8, "ε2": 18}, "dip_in_reflectance": {"wavelength_nm": 610, "reflectance_percent": 63}, "interband_ε2": {"0.5 eV": 79, "0.75 eV": 89, "1 eV": 65, "1.25 eV": 37, "1.5 eV": 27, "2 eV": 18, "3 eV": 14, "5 eV": 3.1}, "plasmonic_quality_−ε1/ε2_at_633_nm": 0.54, "colour_CIELAB": {"L*": 85, "a*": 1, "b*": -8, "C*": 8}, "sunlight_absorbed_by_an_opaque_piece_percent": 25, "daylight_through_a_10_nm_film_percent": 17, "width_of_hyperbolic_range_eV": 0.0, "absorption_of_a_small_sphere_in_water_um2_per_um3": {"400 to 700 nm": 9.7, "700 to 1350 nm": 2.8}, "mean_interband_ε2_from_800_to_2500_nm": 61}, "structure": {"cell": {"a": 5.558, "c": 3.283}, "sites": [["Tl", "1a", 0, 0, 0], ["In", "1d", "1/3", "2/3", 0.5], ["Bi", "1f", "2/3", "1/3", 0.5]], "relaxed_in": "r²SCAN+rVV10", "starting_structure": "a calculated one, made by putting other elements into a structure from the Materials Project or the Crystallography Open Database and relaxing it with the learned potential PET-OMat"}, "ground_state": {"method": "r²SCAN+rVV10", "program": "dft", "energy_above_hull_meV_per_atom": 30, "magnetic_order": "none"}, "notes_on_the_results": {"notes": ["The free electrons' plasma energy is 6.72 eV (6.5 across c and 7.1 along c). With the transitions between bands, the lowest plasmon lies at 11.09 eV, where the mean ε₁ rises through zero and ε₂, with the free electrons' part, is 0.44.", "Up to 8 eV, the mean ε₂ of the transitions between bands has local peaks of 90 at 0.8 eV and 30 at 2.4 eV. It is already over 1 at 0.3 eV, the lowest energy that is looked at, so no onset is given. A clear window, in which it stays under 1 just above the plasmon, is looked for only where the plasmon lies under 5 eV.", "At 633 nm, by axis, ε is −2.3 + 18i across c and −25 + 17i along c. Depending on the polarisation, it reflects 55% across c and 81% along c, a contrast of 26 points.", "The absorption of a small sphere of it in water has no strong, clear peak between 0.5 and 5 eV, but rises to 124 μm² per μm³ by 5 eV. The sphere's plasmon needs ε₁ near −3.5 and a small ε₂.", "From 2.06 eV to 2.31 eV, ε₁ is negative for one polarisation and positive for another. But to count as hyperbolic it has to be larger in size than ε₂ in both, and no such range is 0.05 eV wide. Within that stretch it comes nearest at 2.20 eV, where ε is 1.8 + 26i across c and −18 + 14i along c.", "The remaining notes are on the crystal's structure and ground state.", "The crystal lies 30 meV per atom above another structure of this formula, one from Alexandria in space group Pnma."]}, "run_times": {"this_property": ["r²SCAN+rVV10 single point with independent-particle optics (3 atoms, 832 k-points, 48 bands, k·p interpolation between the k-points): 36 s on 4 vCPUs (Intel Xeon)."]}}